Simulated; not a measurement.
{"formula": "Bi2W2O9", "space_group": "Pbcn", "property": "point defect", "of": {"defect": "Pb on Bi's site"}, "method": {"name": "HSE06 supercell at one k-point, with the atoms held where r²SCAN left them after a search in PBEsol, and corrected for its size", "program": "VASP 6.6.1, with our DFT code for the band gap and the permittivities, and pydefect 0.10.1 for the correction", "known_error": "Only two deep acceptors' levels were checked, which were 0.06 and 0.13 eV deeper than measured."}, "notes": ["Charges from +1 to −1 were calculated, in a supercell of 208 atoms whose images lie 10.9 Å apart. There, at one mean-value k-point, away from Γ, VASP relaxed nine defect structures with PBEsol, and then, with r²SCAN, the best at each charge that the defect held. A relaxation stops, often at its first step in the second functional, once it is predicted to gain under 4 meV more in the first or 8 meV in the second, and that gain is counted. One that runs out of steps may have up to 50 meV left. The size correction (after Kumagai and Oba) uses a static permittivity of 31 to 56 by axis. Of two sites it is on the one that is lowest at a charge of −1, by 0.00 eV in PBEsol. Its other charges were started only there, and on another site its levels may differ.", "Spin–orbit coupling is left out, and could move a level in the 6p shell of Pb by half an eV or more, though hardly one in its 6s shell.", "Only the nearest neighbours are listed, so longer bonds may be left out.", "In such a compound of Bi and W, HSE06's gap may be too wide as well as too narrow, and the levels' depths err with it."], "values": {"host_band_gap_eV": 3.57, "stable_charges": [1, -1], "transition_levels": [{"charges": "+1/-1", "above_valence_band_eV": 1.11, "below_conduction_band_eV": 2.45}]}, "structure": {"cell": {"a": 23.836, "b": 5.436, "c": 5.458}, "sites": [["Bi", "8d", 0.1963, 0.2282, 0.1342], ["W", "8d", 0.0764, 0.2543, 0.6666], ["O", "4c", 0, 0.6911, 0.25], ["O", "8d", 0.0655, 0.0424, 0.4254], ["O", "8d", 0.0879, 0.4694, 0.9937], ["O", "8d", 0.1515, 0.1809, 0.7268], ["O", "8d", 0.2498, 0.012, 0.4141]], "relaxed_in": "r²SCAN", "starting_structure": "a measured one from the Crystallography Open Database"}, "ground_state": {"method": "r²SCAN", "program": "our DFT code", "energy_above_hull_meV_per_atom": 0, "magnetic_order": "none"}, "notes_on_the_results": {"notes": ["VASP then ran HSE06 on four of the defect's structures and on the perfect cell, with the atoms held. Those are the states that were stable in r²SCAN or might become so, and the hybrid hasn't tested any other charge. The valence-band top is the perfect cell's highest level, moved by r²SCAN's step from its k-point to the true top, and the gap of 3.6 eV is HSE06's by our DFT code. These values leave out spin–orbit coupling, which narrows the ground state's gap by 0.09 eV.", "As the Fermi level rises through the gap, the defect's charge goes from +1 to −1. (+1/−1) lies 1.11 eV above the valence-band top and 2.45 eV below the conduction-band bottom. It takes more than one electron at once (negative U), and there the charge 0 lies 0.21 eV higher.", "Counting from the valence-band top, the study from r²SCAN's energies, in the same gap, has (+1/−1) at 1.14 eV.", "At a charge of −1, it has 7 O at 2.41 to 2.88 Å, where Bi had 7 O at 2.18 to 3.00 Å. At a charge of +1, it has 6 O at 2.16 to 2.33 Å, where Bi had 6 O at 2.18 to 2.52 Å.", "The remaining notes are on the crystal's structure and ground state.", "The crystal's relaxation began in space group Pna2_1 with 52 atoms in the primitive cell, and ended within 0.03 Å of the higher symmetry of space group Pbcn.", "Without spin–orbit coupling, a wide gap in r²SCAN of an oxide of Bi is typically within about 10% of the measured edge of absorption."]}, "run_times": {"this_property": ["Our DFT code, r²SCAN single point (52 atoms, 18 k-points): 45 s on 4 vCPUs (AMD EPYC).", "Our DFT code, r²SCAN single point (52 atoms, 50 k-points): 35 s on 16 vCPUs (AMD EPYC).", "Our DFT code, HSE06 single point with band energies (52 atoms, 18 k-points, bands at 4 k-points): 6.8 min on 32 vCPUs (AMD EPYC).", "Our DFT code, r²SCAN single point with band energies (52 atoms, 30 k-points, bands at 4 k-points): 36 s on 16 vCPUs (AMD EPYC).", "Our DFT code, r²SCAN DFPT Γ-point phonons, permittivity and Born charges with their ground state (52 atoms, 24 k-points, further k-points of its own for the field's response): 12 min on 16 vCPUs (AMD EPYC).", "pydefect, finite-size charge corrections, 17 runs: 3 to 14 s each on 4 vCPUs, summing to 86 s.", "Its runs, timed or not, include those on the perfect crystal, and the semilocal search for the defect's structures."]}}